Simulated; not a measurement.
{"formula": "Mg2ScPaS6", "space_group": "R3", "property": "refractive index and optical absorption", "method": {"name": "r²SCAN by independent particles, moved to HSE06's gap, without excitons, local fields, phonons or spin–orbit coupling", "program": "dft", "known_error": "In our tests on 54 crystals with direct gaps over 1.2 eV, it missed the refractive index measured below the gap by 3% on average, while Abbe numbers were about a quarter too high, and absorption near the edge was often only half the measured."}, "notes": ["If p, d or f levels of Pa form a band edge, spin–orbit coupling mixes them, which can brighten a weak or forbidden transition, though not one that parity forbids. r²SCAN misplaces the f levels of Pa, so the transitions from or to them are unreliable.", "The onsets share the error of HSE06's gap. In our three tests on gaps that end in an empty f level, HSE06 without spin–orbit coupling lay 0 to 1.1 eV above the measured optical gap.", "Coordinates of k are in the reciprocal axes of the conventional cell.", "The remaining notes are on the crystal's structure and ground state.", "Few compounds of Pa have been made, so a missing competing phase is likelier than usual.", "The gap in r²SCAN is typically 20 to 30% too narrow, by our tests.", "With spin–orbit coupling a gap in r²SCAN is usually too narrow, so it needn't be nearer the real one than the gap without."], "caution": "Some of these results are doubtful; see the notes after them.", "values": {"refractive_index_at_long_wavelengths": 2.48, "electronic_permittivity": 6.14, "refractive_index_at_589_nm": 2.66, "refractive_index_at_589_nm_by_polarisation": {"across c": 2.65, "along c": 2.68}, "birefringence_at_long_wavelengths": 0.023, "birefringence_at_589_nm": 0.032, "abbe_number": 10, "onset_of_direct_absorption_at_1_per_μm_eV": 3.12, "onset_above_band_gap_eV": 0.08, "onset_of_direct_absorption_at_10_per_μm_eV": 3.37, "direct_absorption_at_589_nm_per_μm": 0, "efficiency_of_an_ideal_solar_cell_0.5_μm_thick_by_direct_absorption_percent": 3.1}, "structure": {"cell": {"a": 6.53, "c": 17.88}, "sites": [["Mg", "3a", 0, 0, 0], ["Mg", "3a", 0, 0, 0.4984], ["Sc", "3a", 0, 0, 0.1926], ["Pa", "3a", 0, 0, 0.6915], ["S", "9b", 0.0016, 0.6937, 0.0997], ["S", "9b", 0.0214, 0.3523, 0.2641]], "relaxed_in": "r²SCAN", "starting_structure": "a calculated one from the Alexandria database"}, "ground_state": {"method": "r²SCAN", "program": "dft", "energy_above_hull_meV_per_atom": 49, "magnetic_order": "none"}, "notes_on_the_results": {"notes": ["Every transition is moved up by 0.96 eV, which makes the least direct gap 3.09 eV, as in HSE06. The band gap in HSE06 is 3.04 eV, and without phonons nothing is absorbed between the two.", "The transition across r²SCAN's least direct gap, at a point near k = (0.32, 0.19, 0.37), is weak: its Kane energy 2|p|²/m is 0.02 eV, as a mean over polarisations (0.02 across c and 0.03 along c). The first transition at that point whose mean Kane energy is 1 eV or more lies 2.71 eV higher.", "The polarisations' onsets lie close together: their spread, from where one reaches 1 per μm to where all do, is 0.01 eV.", "Up to 10 eV, the mean ε₂, smoothed by 0.1 eV, has a peak of 7.2 at 5.0 eV.", "Sunlight (AM1.5G) offers 1.7 mA/cm² above the band gap of 3.04 eV, of which a film 500 nm thick on a mirror, with no reflection at its front, absorbs 1.3 by direct transitions. With only the radiative loss of a perfect absorber with that gap, a film's efficiency would be 3.1%.", "Spin–orbit coupling, which is left out, narrows the least direct gap by 0.18 eV, and may move the onsets by as much."]}, "run_times": {"this_property": ["HSE06 single point with band energies (10 atoms, 50 k-points, bands at 5 k-points): 70 s on 16 vCPUs (Intel Xeon).", "r²SCAN single point with independent-particle optics (10 atoms, 98 k-points, 99 bands, k·p interpolation between the k-points): 64 s on 4 vCPUs (Intel Xeon).", "r²SCAN single point with independent-particle optics (10 atoms, 98 k-points, 1 k-point for the optics, 35 empty bands): 25 s on 4 vCPUs (Intel Xeon).", "Together these used 25 vCPU-minutes."]}}